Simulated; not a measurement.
{"formula": "SiP2O7", "space_group": "P6_3/m", "property": "point defect", "of": {"defect": "Cl on O's site", "site": ["O", "12i", 0.0637, 0.3298, 0.086]}, "method": {"name": "r²SCAN supercell at one k-point, searched from several starting structures in PBEsol, corrected for its size, and set against HSE06's band edges", "program": "VASP 6.6.1, with our DFT code for the band edges and the permittivity, and pydefect 0.10.1 for the correction"}, "notes": ["The remaining notes are on the crystal's structure and ground state.", "A real form can lie above another if it is made at high pressure or temperature. DFT can also misrank two forms, as r²SCAN puts rutile above anatase, and hcp Co above bcc.", "The gap in r²SCAN is typically 20 to 30% too narrow, by our tests."], "caution": "Some of these results are doubtful; see the notes after them.", "values": {"host_band_gap_eV": 8.19, "stable_charges": [1, -1], "transition_levels": [{"charges": "+1/-1", "above_valence_band_eV": 4.8, "below_conduction_band_eV": 3.38}], "formation_energy_with_fermi_level_at_valence_band_top_eV": {"+1": -1.55, "0": 3.8, "-1": 8.06}, "formation_energy_with_fermi_level_in_mid_gap_eV": 2.54, "growth_for_these_energies": {"favours_the_defect": "most", "chemical_potentials_from_elements_at_0_K_eV": {"Cl": -1.2, "O": -3.14}, "in_equilibrium_with": ["Cl₂ gas at 1000 K and 1 bar", "elemental P", "solid Si₅O(PO₄)₆ from the Materials Project"]}}, "structure": {"cell": {"a": 4.718, "c": 12.032}, "sites": [["Si", "2b", 0, 0, 0], ["P", "4f", "1/3", "2/3", 0.12], ["O", "2c", "1/3", "2/3", 0.25], ["O", "12i", 0.0637, 0.3298, 0.086]], "relaxed_in": "r²SCAN", "starting_structure": "a measured one from the Crystallography Open Database"}, "ground_state": {"method": "r²SCAN", "program": "our DFT code", "energy_above_hull_meV_per_atom": 6, "magnetic_order": "none"}, "notes_on_the_results": {"notes": ["Charges from +1 to −1 were calculated, in a supercell of 80 atoms whose images lie 9.4 Å apart. There, at one mean-value k-point, away from Γ, VASP relaxed 13 defect structures with PBEsol, and then, with r²SCAN, the best at each charge that the defect held. A relaxation stops, often at its first step in the second functional, once it is predicted to gain under 4 meV more in the first or 8 meV in the second, and that gain is counted. One that runs out of steps may have up to 50 meV left. The size correction (after Kumagai and Oba) uses a static permittivity of 5.6 to 6.1 by axis. Of two sites it is on the one that is lowest at a charge of +1, by 1.07 eV in PBEsol. Its other charges were started only there, and on another site its levels may differ.", "Aligned by the mean electrostatic potential, HSE06's valence-band top lies 0.90 eV below r²SCAN's, and its conduction-band bottom 0.32 eV above r²SCAN's, whose gap is 6.96 eV with the supercell's settings. Unless it is said below, a deep level stays put while those edges move, so its depth changes by that edge's shift.", "The level (+1/−1) takes more than one electron at once (negative U), and there the charge 0 lies 0.55 eV higher.", "At a charge of +1, it has 1 P at 1.98 Å, where O had 1 P at 1.51 Å and 1 Si at 1.77 Å (of which 1 Si is now 2.64 Å away), and lies 0.8 Å off the site. At a charge of −1, it has 1 Si at 2.08 Å and 1 O at 2.53 Å, where O had 1 P at 1.51 Å, 1 Si at 1.77 Å and 1 O at 2.45 Å (of which 1 P is now 3.07 Å away), and lies 0.4 Å off the site, and one P atom has moved 1.4 Å away from the defect's site.", "At a charge of −1 at least one starting structure didn't settle, or rearranged the whole cell, and is left out.", "Cl₂ and O₂ are taken as no richer than at 1000 K and 1 bar, and all else is at 0 K. With the Fermi level less than 1.55 eV above the valence-band top, or less than 0.13 eV below the conduction-band bottom, its energy is below zero, so it would form until it had pushed the Fermi level back. The supercell's shape and volume were held, and the strain around this Cl reaches its images, so the formation energies may be too high or too low.", "Only the nearest neighbours are listed, so longer bonds may be left out. HSE06 often makes so wide a gap too narrow, by a few tenths of an eV or, in the widest, by over 2 eV, so levels may lie further from one edge or both than is given, and one just inside the true gap may be missed. The edges' error also passes into the formation energies of charged states, and of those with a shallow or localised carrier.", "The remaining notes are on the crystal's structure and ground state.", "The crystal's relaxation began in space group P6_3 with 20 atoms in the primitive cell, and ended within 0.03 Å of the higher symmetry of space group P6_3/m.", "The crystal lies 6 meV per atom above another structure of this formula, a measured one (COD 8103663) in space group P2_1/c."], "on_the_method": {"known_error": "Twenty donors' levels were 0.15 eV from measured ones on average, but the seven deeper than 0.1 eV were 0.4 off and the worst 1.4; formation energies were 0.5 eV off for Schottky and Frenkel pairs, nearly all in halides, and a like calculation of neutral oxygen vacancies was 0.8 eV off."}}, "run_times": {"this_property": ["Our DFT code, r²SCAN single point (20 atoms, 50 k-points): 8 s on 4 vCPUs (AMD EPYC).", "Our DFT code, HSE06 single point with band energies (20 atoms, 32 k-points, bands at 1 k-point): 27 s on 16 vCPUs (AMD EPYC).", "Our DFT code, r²SCAN single point with band energies (20 atoms, 108 k-points, bands at 4 k-points): 10 s on 4 vCPUs (AMD EPYC).", "Our DFT code, r²SCAN DFPT Γ-point phonons, permittivity and Born charges with their ground state (20 atoms, 50 k-points, further k-points of its own for the field's response): 24 s on 16 vCPUs (AMD EPYC).", "pydefect, finite-size charge corrections, 12 runs: 2 to 3 s each on 4 vCPUs (AMD EPYC), summing to 31 s.", "Its runs, timed or not, include those on the perfect crystal, and any on an element, but not those behind its hull of competing phases."]}}